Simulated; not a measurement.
{"formula": "Ir2S3", "space_group": "Pbcn", "property": "vacancy", "of": {"defect": "Ir vacancy", "charge": 0}, "method": {"name": "r²SCAN supercell, relaxed in a fixed cell", "program": "dft", "known_error": "In 25 pure metals the vacancy's energy was 0.3 eV from the measured one on average and up to 1.1 eV off, and five vacancies other than O's in compounds with a gap were 0.2 to 1.1 eV too low; no alloy or metallic compound was checked, and of magnetic compounds only two oxides, whose O vacancies were 0.3 and 0.9 eV too high."}, "notes": ["It is in a supercell of 80 atoms that repeats every 12.1 Å.", "In the compound the chemical potential of Ir is at most its element's, and wherever it is lower, the vacancy costs less by as much.", "Only the neutral defect was calculated, though in a crystal with a gap a charged one may cost less.", "The values leave out spin–orbit coupling."], "caution": "Some of these results are doubtful; see the notes after them.", "structure": {"cell": {"a": 8.502, "b": 6.027, "c": 6.167}, "sites": [["Ir", "8d", 0.1078, 0.2493, 0.0297], ["S", "4c", 0, 0.5452, 0.25], ["S", "8d", 0.1502, 0.1093, 0.391]], "relaxed_in": "r²SCAN", "starting_structure": "a calculated one from the Materials Project"}, "values": {"formation_energy_with_its_atom_put_in_its_element_eV": 2.95, "the_same_with_no_atom_moved_eV": 3.22, "element_as": "fcc Ir (space group Fm-3m)", "change_of_net_moment_muB": null}, "ground_state": {"method": "r²SCAN", "program": "dft", "energy_above_hull_meV_per_atom": 0, "magnetic_order": "none"}, "notes_on_the_results": {"notes": ["Relaxing moves the nearest atoms: 6 S by between 0.05 Å inwards and 0.09 Å outwards.", "It has a moment of 0.50 μB. This cell's electrons don't divide between the spins in whole numbers, as a lone defect's would, so its moment is unsure. The crystal's gap in r²SCAN is 1.08 eV, and the vacancy leaves 3.0 empty states about 0.1 eV above the valence band.", "A learned potential (PET-OMat) gave DFT its first guess, and found no other low minimum by pushing the atoms around this vacancy. Six further starting structures for DFT had a new bond or two between the vacancy's anions. Those gave no clearly lower form.", "The remaining notes are on the crystal's structure and ground state.", "At its size, the gap in r²SCAN is typically 20 to 40% too narrow, by our tests, and can be under half the real one."]}, "run_times": {"this_property": ["The learned potential PET-OMat, relaxations of a supercell with a vacancy (79 atoms, 1 defect position): 31 s on 16 vCPUs (Intel Xeon).", "r²SCAN relaxation in a fixed cell, 15 runs (8 k-points): from 42 s (80 atoms, 5 steps) to 2.8 min (79 atoms, spin-polarised, 6 steps) on 16 vCPUs, summing to 27 min.", "r²SCAN single point, 16 runs (79 atoms, spin-polarised): from 70 s (8 k-points) to 2.5 min (16 k-points) on 16 vCPUs (AMD EPYC), summing to 28 min.", "r²SCAN single point, 2 runs (20 atoms): 9 s (32 k-points) and 14 s (64 k-points) on 4 vCPUs (AMD EPYC).", "Together these used 15 vCPU-hours.", "Its runs, timed or not, include those on the perfect crystal, but not any shared ones behind its element's energy."]}}